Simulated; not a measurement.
{"formula": "Nb2AlC", "space_group": "P6_3/mmc", "property": "the elastic constants, and the bulk, shear and Young's moduli", "method": {"name": "small strains, starting from the crystal as relaxed in revPBE+D3", "program": "our DFT code", "run_in": "revPBE+D3", "as_run": ["Our DFT code strained the relaxed crystal, in revPBE+D3."], "in_general": "The cell is strained slightly along each independent direction, its atoms are relaxed, and the elastic constants are read from the stresses, in the ground state's own method and magnetic order. The moduli are Hill's means for a dense polycrystal at 0 K. They say how a perfect crystal gives at first, and nothing of when it yields or breaks. Our DFT code, VASP or ABINIT gives the forces and stresses, and our own scripts fit the constants to them. Outside our DFT code they also relax the atoms, and they correct VASP's stress for its cutoff."}, "notes": ["Our DFT code strained the relaxed crystal, in revPBE+D3."], "values": {"bulk_modulus_in_GPa": 195, "shear_modulus_in_GPa": 128, "Young's_modulus_in_GPa": 316}, "structure": {"cell": {"a": 3.064, "c": 13.754}, "sites": [["Nb", "4f", "1/3", "2/3", 0.5906], ["Al", "2c", "1/3", "2/3", 0.25], ["C", "2a", 0, 0, 0]], "relaxed_in": "revPBE+D3", "starting_structure": "a calculated one from the Materials Project"}, "notes_on_the_results": {"notes": ["Elastic constants in GPa (atoms relaxed under strains of about 2%, x along a and y in the plane of a and b): C₁₁ = 343, C₁₂ = 109, C₁₃ = 132, C₃₃ = 328, C₄₄ = 162.", "A polycrystal, by Hill's mean: bulk modulus 195 GPa, shear modulus 128 GPa, Young's modulus 316 GPa, Poisson's ratio 0.23."]}, "run_times": {"this_calculation": ["Our DFT code, revPBE+D3 relaxation in a fixed cell for the elastic constants, 4 runs (8 atoms, 2,420 k-points): from 6 s (3 steps) to 45 s (4 steps) on 16 vCPUs, summing to 1.7 min."]}}